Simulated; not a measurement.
{"formula": "Ta6FeRu", "space_group": "I4/mmm", "property": "electric field gradients and quadrupole couplings", "method": {"name": "r²SCAN", "program": "dft", "known_error": "In our tests on 74 crystals, none a known magnet or with a U, 83 quadrupole couplings lay typically 10% from the measured ones, but small ones can be far off, and in four salts with nearly degenerate d orbitals Fe's Mössbauer splittings were mostly 1.6 to 3 times too large."}, "notes": ["The gradients are for atoms at rest. Vzz is the tensor's principal value of largest size. A coupling is the size of eQVzz/h, for the isotope's tabulated quadrupole moment Q (Stone, IAEA, INDC(NDS)-0833, 2021). A site's number counts its element's sites in the structure's order.", "Spin–orbit coupling is left out, which can move the gradients at and beside Ta. In our tests it moved some heavy elements' by next to nothing, and Bi's in Bi₂Se₃ by over half.", "The gradients are those of the magnetic state, whose order, uneven filling of the orbitals or slight distortion can give a site a gradient or an asymmetry that the structure's symmetry forbids. Where it makes a site's atoms differ, the largest is given. An NQR line leaves out the hyperfine field of that order, which would split it.", "The remaining notes are on the crystal's structure and ground state.", "r²SCAN puts the magnetic metals Cr, Fe and Co too low in energy beside many of their compounds, so one that has been made can seem unstable, most of all where that element is among its competing phases.", "r²SCAN can give a metal moments that are too large, or that the real one lacks, and can choose the wrong order."], "caution": "Some of these results are doubtful; see the notes after them.", "structure": {"cell": {"a": 4.512, "c": 13.041}, "sites": [["Ta", "4e", 0, 0, 0.2491], ["Ta", "8g", 0, 0.5, 0.1188], ["Fe", "2a", 0, 0, 0], ["Ru", "2b", 0, 0, 0.5]], "relaxed_in": "r²SCAN", "starting_structure": "a calculated one from the Alexandria database"}, "values": {"sites": {"Ta1": {"Vzz_1e21_V_per_m2": 17.7, "asymmetry": 0.0, "isotope": "181Ta", "quadrupole_coupling_size_MHz": 1359, "highest_NQR_line_MHz": 291}, "Ta2": {"Vzz_1e21_V_per_m2": 4.51, "asymmetry": 0.65, "isotope": "181Ta", "quadrupole_coupling_size_MHz": 346, "highest_NQR_line_MHz": 70.7}, "Fe": {"Vzz_1e21_V_per_m2": -4.82, "asymmetry": 0.0}, "Ru": {"Vzz_1e21_V_per_m2": -7.33, "asymmetry": 0.0, "Vzz_axis": "along c", "isotope": "101Ru", "quadrupole_coupling_size_MHz": 81.5, "highest_NQR_line_MHz": 24.5}}}, "ground_state": {"method": "r²SCAN", "program": "dft", "energy_above_hull_meV_per_atom": 38, "magnetic_order": "antiferromagnetic"}, "notes_on_the_results": {"notes": ["By Löwdin's projections, Ru's d orbitals hold 7.31 electrons, and dxy + dx²−y² − (dxz + dyz)/2 − dz² is 0.00, with z along the axis of Vzz. These counts move charge from anions to cations, so they compare only between sites with like neighbours, and to about 0.03 electron. A positive imbalance makes Vzz more positive, but uneven p orbitals, which aren't counted, often outweigh it.", "At Ta1, Ta2 and Fe, a coarser mesh of k-points may change the gradient by up to a quarter, or by 0.04 × 10²¹ V/m² where it is small."]}, "run_times": {"this_property": ["r²SCAN single point with electric field gradients, 2 runs (16 atoms, spin-polarised): 33 s (324 k-points) and 48 s (726 k-points) on 16 vCPUs (AMD EPYC).", "r²SCAN single point (16 atoms, 392 k-points, spin-polarised): 55 s on 16 vCPUs (AMD EPYC).", "Together these used 36 vCPU-minutes."]}}